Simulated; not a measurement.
{"formula": "MnRuPtZn", "space_group": "F-43m", "property": "magnetocrystalline anisotropy and orbital moments", "method": {"name": "r²SCAN with spin–orbit coupling, in the projected form, by second variation, summed by tetrahedra", "program": "dft", "known_error": "On 20 ferromagnetic metals in our tests, given their measured structures and orders, it had the measured easy direction for 16 and the anisotropy constant within a factor of two for 10, but another order can reverse its sign. r²SCAN has no unique form for spins that can tilt. On 60 random magnets with small cells, in the DFT code but with smearing, older PAW data and coarser k-meshes, the spin–orbit part in its multicollinear form, which we trust less, differed from the projected form's by a median of 21%, and had the other sign for 6. In the projected form, second variation came within 10% of self-consistent runs for 56 of the 58 of those that had both."}, "notes": ["In the calculated order, spins are opposed in half of the Mn–Mn pairs at 4.27 Å and in all at 6.04 Å. The real crystal's pattern can be another.", "With so heavy an element, second variation can be a third off a self-consistent result.", "The anisotropy is for 0 K, and includes the dipolar energy. We haven't tested the orbital moments against measurements.", "The remaining notes are on the crystal's structure and ground state.", "r²SCAN can give a metal moments that are too large, or that the real one lacks, and can choose the wrong order."], "structure": {"cell": {"a": 6.042}, "sites": [["Mn", "4a", 0, 0, 0], ["Ru", "4c", 0.25, 0.25, 0.25], ["Pt", "4d", 0.75, 0.75, 0.75], ["Zn", "4b", 0.5, 0.5, 0.5]], "relaxed_in": "r²SCAN", "starting_structure": "a calculated one from the Alexandria database"}, "values": {"anisotropy_constant_MJ_per_m3": 5.98, "anisotropy_energy_meV_per_magnetic_atom": 2.1, "easy_axis": "[1 −1 1]", "direction_is_clear_of_the_k_point_error": true, "orbital_moments_μB": {"spins along [1 −1 1]": {"Mn": 0.034, "Ru": -0.048, "Pt": 0.017}, "spins along [110]": {"Mn": 0.037, "Ru": -0.026, "Pt": 0.02}}}, "ground_state": {"method": "r²SCAN", "program": "dft", "energy_above_hull_meV_per_atom": 81, "magnetic_order": "antiferromagnetic"}, "notes_on_the_results": {"notes": ["Spin–orbit coupling is added to the collinear state by second variation. In r²SCAN the spin moments within atomic spheres are Mn ±3.65, Ru ±0.04, Pt ±0.12 μB.", "The easy axis is [1 −1 1]. Spins at right angles to it, along [110], cost 2.06 meV per magnetic atom more, so K = 5.98 MJ/m³, to within about 0.21 from the k-points and how they are summed. The order has less symmetry than the crystal, and this is for the domain whose spins are reversed by the shortest step along [101] and kept by that along [011].", "In meV per magnetic atom, the energy along [110] less that along [1 −1 1] is made of +2.00 from spin–orbit coupling in second variation with smearing, +0.14 from removing the smearing and −0.08 from the dipolar fields between the atoms (without a sample's shape). Half the change in each element's spin–orbit energy is Mn +0.13, Ru +0.63, Pt +1.12, Zn −0.01. That splits what two elements cause together equally between them, and would add up to the first part if second order were exact.", "Orbital moments are means over a site's atoms, projected on orthogonalised (Löwdin) atomic orbitals, in second variation, and positive where parallel to the atom's spin.", "The dipolar part is summed over the spin density of the run without spin–orbit coupling. It leaves out each atom's field on itself, taking an atom to be all the points that lie nearest to it.", "In its projected form, r²SCAN sees the spin density only along the direction that is being tested, so a tilt of the spins away from that direction has no exchange field.", "The finest k-mesh has 3,136 points. The directions' energies are summed on it by tetrahedra, which have no smearing but converge more slowly with the k-mesh. The density, the spin and orbital moments and the elements' shares have a Gaussian smearing of 0.1 eV. The PAW data and the cutoff, of 627 eV, are the defaults of the DFT code."]}, "run_times": {"this_property": ["r²SCAN single point (8 atoms, 392 k-points, spin-polarised): 28 s on 4 vCPUs (Intel Xeon).", "NumPy and SciPy, dipolar sum over the spin density: 4 s on 4 vCPUs (Intel Xeon).", "r²SCAN single point with force-theorem magnetic anisotropy, continued from the converged state, 2 runs (8 atoms, 392 k-points, spin-polarised): 1.7 min and 7.3 min (3,136-point k-mesh for the non-self-consistent bands) on 4 vCPUs (Intel Xeon).", "Together these used 38 vCPU-minutes."]}}